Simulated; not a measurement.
{"series": "Exchange of hydroxide, oxide or water for C₉H₇NO, to give M(IV) with 1 × 8-hydroxyquinolinate, at a net charge of 0", "what_changes": "the element M", "about": "These values are gathered from the members' own records, and the series may have further members that aren't given here. A pair of members is compared in the methods that have both. The methods disagree on it if two put it in opposite orders, each by more than any stated margin, and it's otherwise too close to tell if one is within that margin. Signs are counted likewise. A percentage is null where the mean size is within the margin. Agreement between methods doesn't show that they're right.", "quantities": [{"quantity": "log₁₀ K of exchange, with 12 outer waters", "methods_and_checks": ["Single points in def2-TZVPD and SMD water, with any CCSD(T) in a local approximation (DLPNO) and near its basis limit, on B3LYP-D4's structures and vibrations of the lowest forms that a learned potential proposed, at 25 °C. Any CCSD(T) has ωB97M-V's outer waters. All methods share their arrangements, which scatter by about 6 kJ/mol a solute, so small differences between members may be chance. We found too few measured constants of this sort to check it. As a rough guide, this is the check of our binding constants. Against 553 binding constants that were measured, or follow from measured constants, ωB97M-V's values with 12 outer waters were 2.5 powers of ten off on average (50% of their mean size), with a mean error of +1.8."], "members": [{"member": "Si", "note": "[Si(OH)₄] + C₉H₇NO ⇌ [Si(C₉H₆NO)(OH)₃] + H₂O.", "ωB97M-V": -2.2, "PBE0-D3(BJ)": -3.4, "r²SCAN-D4": -3.2, "CCSD(T)": -2.1}, {"member": "Ti", "note": "[Ti(OH)₄(H₂O)₂] + C₉H₇NO ⇌ [Ti(C₉H₆NO)(OH)₃(H₂O)] + 2 H₂O.", "ωB97M-V": 13.0, "PBE0-D3(BJ)": 13.5, "r²SCAN-D4": 12.4}, {"member": "Ge", "note": "[Ge(OH)₄] + C₉H₇NO ⇌ [Ge(C₉H₆NO)(OH)₃] + H₂O.", "ωB97M-V": 6.3, "PBE0-D3(BJ)": 4.9, "r²SCAN-D4": 6.3, "CCSD(T)": 5.0}, {"member": "Zr", "note": "[Zr(OH)₄(H₂O)₂] + C₉H₇NO ⇌ [Zr(C₉H₆NO)(OH)₃(H₂O)] + 2 H₂O.", "ωB97M-V": 9.5, "PBE0-D3(BJ)": 10.1, "r²SCAN-D4": 9.0}, {"member": "Hf", "note": "[Hf(OH)₄(H₂O)₂] + C₉H₇NO ⇌ [Hf(C₉H₆NO)(OH)₃(H₂O)] + 2 H₂O.", "ωB97M-V": 8.7, "PBE0-D3(BJ)": 9.5, "r²SCAN-D4": 8.2}], "agreement": {"margin": 0.5, "all methods": {"on_each_member's_sign": {"agree": 5, "disagree": 0}, "on_each_pair's_order": {"agree": 10, "disagree": 0}}, "PBE0-D3(BJ) against ωB97M-V": {"on_each_member's_sign": {"agree": 5, "disagree": 0}, "on_each_pair's_order": {"agree": 10, "disagree": 0}, "mean_difference": -0.14, "mean_absolute_difference_as_percent_of_the_mean_size": 11.3, "mean_absolute_difference_in_changes_between_members_as_percent_of_their_mean_size": 18.5}, "r²SCAN-D4 against ωB97M-V": {"on_each_member's_sign": {"agree": 5, "disagree": 0}, "on_each_pair's_order": {"agree": 10, "disagree": 0}, "mean_difference": -0.52, "mean_absolute_difference_as_percent_of_the_mean_size": 6.5, "mean_absolute_difference_in_changes_between_members_as_percent_of_their_mean_size": 6.2}, "CCSD(T) against ωB97M-V": {"on_each_member's_sign": {"agree": 2, "disagree": 0}, "on_each_pair's_order": {"agree": 1, "disagree": 0}, "mean_difference": -0.6, "mean_absolute_difference_as_percent_of_the_mean_size": 16.5, "mean_absolute_difference_in_changes_between_members_as_percent_of_their_mean_size": 16.5}}}, {"quantity": "log₁₀ K of exchange, with no outer waters", "methods_and_checks": ["Single points in def2-TZVPD and SMD water, with any CCSD(T) in a local approximation (DLPNO) and near its basis limit, on B3LYP-D4's structures and vibrations of the lowest forms that a learned potential proposed, at 25 °C. Each species' form was chosen by ωB97M-V, allowing for outer waters, and so needn't be its lowest without them, or in another method. We found too few measured constants of this sort to check it. As a rough guide, this is the check of our binding constants. Against 553 binding constants that were measured, or follow from measured constants, ωB97M-V's values with no outer waters were 9.3 powers of ten off on average (185% of their mean size), with a mean error of +9.3."], "members": [{"member": "Si", "note": "[Si(OH)₄] + C₉H₇NO ⇌ [Si(C₉H₆NO)(OH)₃] + H₂O.", "ωB97M-V": -3.4, "PBE0-D3(BJ)": -3.3, "r²SCAN-D4": -3.5, "LC-ωPBE-D3(BJ)": -2.4, "CCSD(T)": -3.3}, {"member": "Ti", "note": "[Ti(OH)₄(H₂O)₂] + C₉H₇NO ⇌ [Ti(C₉H₆NO)(OH)₃(H₂O)] + 2 H₂O.", "ωB97M-V": 9.0, "PBE0-D3(BJ)": 9.9, "r²SCAN-D4": 9.2, "LC-ωPBE-D3(BJ)": 10.3}, {"member": "Ge", "note": "[Ge(OH)₄] + C₉H₇NO ⇌ [Ge(C₉H₆NO)(OH)₃] + H₂O.", "ωB97M-V": 1.4, "PBE0-D3(BJ)": 1.3, "r²SCAN-D4": 2.2, "LC-ωPBE-D3(BJ)": 1.7, "CCSD(T)": 0.1}, {"member": "Zr", "note": "[Zr(OH)₄(H₂O)₂] + C₉H₇NO ⇌ [Zr(C₉H₆NO)(OH)₃(H₂O)] + 2 H₂O.", "ωB97M-V": 7.2, "PBE0-D3(BJ)": 8.0, "r²SCAN-D4": 7.4, "LC-ωPBE-D3(BJ)": 8.4}, {"member": "Hf", "note": "[Hf(OH)₄(H₂O)₂] + C₉H₇NO ⇌ [Hf(C₉H₆NO)(OH)₃(H₂O)] + 2 H₂O.", "ωB97M-V": 7.3, "PBE0-D3(BJ)": 7.9, "r²SCAN-D4": 7.1, "LC-ωPBE-D3(BJ)": 8.3}], "agreement": {"margin": 0.5, "all methods": {"on_each_member's_sign": {"agree": 4, "disagree": 0, "too_close_to_tell": 1}, "on_each_pair's_order": {"agree": 9, "disagree": 0, "too_close_to_tell": 1}}, "PBE0-D3(BJ) against ωB97M-V": {"on_each_member's_sign": {"agree": 5, "disagree": 0}, "on_each_pair's_order": {"agree": 9, "disagree": 0, "too_close_to_tell": 1}, "mean_difference": 0.46, "mean_absolute_difference_as_percent_of_the_mean_size": 8.8, "mean_absolute_difference_in_changes_between_members_as_percent_of_their_mean_size": 8.8}, "r²SCAN-D4 against ωB97M-V": {"on_each_member's_sign": {"agree": 5, "disagree": 0}, "on_each_pair's_order": {"agree": 9, "disagree": 0, "too_close_to_tell": 1}, "mean_difference": 0.18, "mean_absolute_difference_as_percent_of_the_mean_size": 5.3, "mean_absolute_difference_in_changes_between_members_as_percent_of_their_mean_size": 7.5}, "LC-ωPBE-D3(BJ) against ωB97M-V": {"on_each_member's_sign": {"agree": 5, "disagree": 0}, "on_each_pair's_order": {"agree": 9, "disagree": 0, "too_close_to_tell": 1}, "mean_difference": 0.96, "mean_absolute_difference_as_percent_of_the_mean_size": 17.0, "mean_absolute_difference_in_changes_between_members_as_percent_of_their_mean_size": 7.2}, "CCSD(T) against ωB97M-V": {"on_each_member's_sign": {"agree": 1, "disagree": 0, "too_close_to_tell": 1}, "on_each_pair's_order": {"agree": 1, "disagree": 0}, "mean_difference": -0.6, "mean_absolute_difference_as_percent_of_the_mean_size": 29.2, "mean_absolute_difference_in_changes_between_members_as_percent_of_their_mean_size": 29.2}}}, {"quantity": "the product's shortest bond from the centre to that ligand, in Å", "methods_and_checks": ["B3LYP-D4 in C-PCM water, with no outer waters. Each species' form was chosen by ωB97M-V, allowing for outer waters, and so needn't be its lowest without them, or in another method."], "members": [{"member": "Si", "note": "In [Si(C₉H₆NO)(OH)₃].", "B3LYP-D4": 1.728}, {"member": "Ti", "note": "In [Ti(C₉H₆NO)(OH)₃(H₂O)].", "B3LYP-D4": 1.97}, {"member": "Ge", "note": "In [Ge(C₉H₆NO)(OH)₃].", "B3LYP-D4": 1.864}, {"member": "Zr", "note": "In [Zr(C₉H₆NO)(OH)₃(H₂O)].", "B3LYP-D4": 2.111}, {"member": "Hf", "note": "In [Hf(C₉H₆NO)(OH)₃(H₂O)].", "B3LYP-D4": 2.111}]}]}